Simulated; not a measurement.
{"formula": "Na6ZnF8", "space_group": "Fm-3m", "property": "band gap", "method": {"name": "HSE06, without phonons or spin–orbit coupling, but for the values that name the coupling", "program": "dft"}, "structure": {"cell": {"a": 9.162}, "sites": [["Na", "24d", 0, 0.25, 0.25], ["Zn", "4a", 0, 0, 0], ["F", "8c", 0.25, 0.25, 0.25], ["F", "24e", 0.2223, 0, 0]], "relaxed_in": "r²SCAN", "starting_structure": "a calculated one, made by putting other elements into a structure from the Materials Project or the Crystallography Open Database and relaxing it with the learned potential PET-OMat"}, "values": {"band_gap_eV": 7.41, "gap_type": "direct", "valence_top_at": "Γ", "conduction_bottom_at": "Γ", "least_direct_gap_eV": 7.41, "band_gap_with_spin_orbit_eV": 7.41}, "ground_state": {"method": "r²SCAN", "program": "dft", "energy_above_hull_meV_per_atom": 2, "band_gap_eV": 5.76, "magnetic_order": "none"}, "notes_on_the_results": {"notes": ["The valence bands are as high at X, to within 0.01 eV.", "Spin–orbit coupling doesn't change the gap in r²SCAN on this structure, and so is taken not to change HSE06's."], "on_the_method": {"known_error": "In our tests on 19 halides to which it gave over 6 eV, HSE06 was 2 eV narrower than the measured gap on average."}}, "run_times": {"this_property": ["HSE06 single point with band energies (15 atoms, 3×3×3 k-mesh, bands at 3 k-points): 22 s on 16 vCPUs (Intel Xeon).", "r²SCAN+SOC single point with band energies (15 atoms, 4×4×4 k-mesh, with a search for the band edges over many further k-points): 7 s on 16 vCPUs (Intel Xeon).", "Together these used 7.7 vCPU-minutes.", "Of these, the runs added for a study of the band edges with spin–orbit coupling (methods run: r²SCAN+SOC) used 1.9 vCPU-minutes.", "A calculation may also rest on runs that weren't added for it."]}}